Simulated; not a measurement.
{"formula": "MgNiP2O7", "space_group": "P-1", "property": "orbital make-up of the electronic states", "method": {"name": "r²SCAN+U (U = 2.4 eV on Ni), with Löwdin's projections of the states", "program": "our DFT code", "known_error": "In our tests on eleven compounds of Cr to Ni, VASP's U, which acts on other orbitals than our DFT code's, gave the d states 1 to 9 points more of the valence edge, in one made the lowest empty state another band's, and moved the d states' centre up by up to 0.4 eV and the anion's p down by up to 0.6 in the five where those were compared, while another choice of orbitals often changes a share by 10 to 60% of itself."}, "notes": ["Our DFT code projects the states on free atoms' orbitals, made orthogonal by Löwdin's method, and our own script averages over energy, so counts and shares are approximate.", "A shell's centre is the mean energy of the middle 80% of its filled states, over all its element's atoms, and its marks are the means around their 10% and 90% points. Its count includes its share of the bonds, so a formally empty shell has one too.", "What a shell has below the lowest energy that is counted, as in the 2s bands of N, O and F, is left out, so its count can be short.", "Energies are from the valence-band top, and states are counted down to −12 eV. A shell may have gaps between its marks, so its centre is a mean and needn't be a level. Weight in a distant band can pull a mark far out, and the centre too.", "The U lowers the filled states of the shell that it acts on and raises the empty ones, so these figures depend on its size.", "The shares of the highest filled and the lowest empty state are means over any states that are degenerate with them. Those within 0.3 eV can differ, since a flatter band nearby can outweigh that state.", "The rest of the states lies in shells that aren't named, such as most elements' outer s, or in no orbital, as between the atoms. Most metals' empty p shells aren't projected on, so their neighbours' counts and shares take in part of that weight.", "The remaining notes are on the crystal's structure and ground state.", "In our tests on oxides of divalent Mn or Ni, the gap in r²SCAN with a U was mostly too narrow, by up to 1.8 eV.", "r²SCAN+U can choose the wrong magnetic order, or give one to a crystal that really has none."], "values": {"filled_shells": {"Ni 3d": {"electrons_per_atom": 8.2, "centre_eV": -2.43, "lower_mark_eV": -5.0, "upper_mark_eV": -0.7}, "P 3p": {"electrons_per_atom": 1.1, "centre_eV": -5.61, "lower_mark_eV": -9.4, "upper_mark_eV": -2.4}, "O 2p": {"electrons_per_atom": 5.1, "centre_eV": -3.14, "lower_mark_eV": -6.9, "upper_mark_eV": -0.6}}, "shares_within_0.3_eV_of_the_valence_band_top_percent": {"O 2p": 80, "Ni 3d": 18, "the rest": 2}, "shares_within_0.3_eV_of_the_conduction_band_bottom_percent": {"Ni 3d": 88, "O 2p": 6, "P 3p": 1, "the rest": 5}, "shares_of_the_highest_filled_state_percent": {"O 2p": 81, "Ni 3d": 17, "the rest": 2}, "shares_of_the_lowest_empty_state_percent": {"Ni 3d": 89, "O 2p": 5, "P 3p": 1, "the rest": 5}}, "structure": {"cell": {"a": 5.445, "b": 6.357, "c": 7.289, "alpha": 82.38, "beta": 87.24, "gamma": 71.73}, "sites": [["Mg", "2i", 0.1711, 0.3433, 0.3471], ["Ni", "2i", 0.2419, 0.836, 0.7997], ["P", "2i", 0.2659, 0.8039, 0.3869], ["P", "2i", 0.3126, 0.3131, 0.9065], ["O", "2i", 0.1031, 0.649, 0.431], ["O", "2i", 0.1087, 0.0459, 0.3268], ["O", "2i", 0.1433, 0.5466, 0.8293], ["O", "2i", 0.2009, 0.1301, 0.8843], ["O", "2i", 0.3977, 0.31, 0.1039], ["O", "2i", 0.4236, 0.7215, 0.2087], ["O", "2i", 0.447, 0.7862, 0.5465]], "relaxed_in": "r²SCAN+U (U = 2.4 eV on Ni)", "starting_structure": "a calculated one from the Alexandria database"}, "ground_state": {"method": "r²SCAN+U", "program": "our DFT code", "energy_above_hull_meV_per_atom": 4, "magnetic_order": "antiferromagnetic"}, "run_times": {"this_property": ["Our DFT code, r²SCAN+U single point with density of states (44 atoms, 45 k-points, 462-point k-mesh for the density of states, spin-polarised): 3.4 min on 16 vCPUs (AMD EPYC)."]}}